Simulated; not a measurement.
{"formula": "Ti2CuZn3", "space_group": "Pmm2", "property": "plasma frequency and Fermi velocity", "method": {"name": "r²SCAN", "program": "The DFT code and BoltzTraP2 26.3.1", "known_error": "In our tests on 28 metals, its plasma frequencies missed the measured ones by 13% in the median and were mostly too high, most of all in the magnets Fe and FeSn, at 1.7 and 2.6 times the measured."}, "notes": ["BoltzTraP2 interpolated the bands from 520 irreducible k-points. The sums over the Fermi surface are at 300 K, without spin–orbit coupling. The plasma frequency is Drude's, unscreened. All electrons are taken to have one mean free path λ, which isn't calculated. Correlations that make electrons heavier are left out.", "These are the figures of the magnetic order that is given, and can change much with that order.", "The remaining notes are on the crystal's structure and ground state.", "r²SCAN can give a metal moments that are too large, or that the real one lacks, and can choose the wrong order."], "caution": "The crystal's structure or ground state is in some doubt; see the notes after the results.", "structure": {"cell": {"a": 2.842, "b": 4.209, "c": 7.296}, "sites": [["Ti", "1a", 0, 0, 0], ["Ti", "1b", 0, 0.5, 0.4811], ["Cu", "1c", 0.5, 0, 0.324], ["Zn", "1c", 0.5, 0, 0.6549], ["Zn", "1d", 0.5, 0.5, 0.158], ["Zn", "1d", 0.5, 0.5, 0.8226]], "relaxed_in": "r²SCAN", "starting_structure": "a calculated one from the Alexandria database"}, "values": {"plasma_frequency_eV": 2.9, "rms_fermi_velocity_1e5_m_per_s": 3.32, "resistivity_times_mean_free_path_1e-16_ohm_m2": 20.7, "lowest_plasma_frequency_eV": 1.52, "highest_plasma_frequency_eV": 4.46, "resistivity_times_mean_free_path_along_best_axis_1e-16_ohm_m2": 9.48, "resistivity_times_mean_free_path_along_worst_axis_1e-16_ohm_m2": 58.4, "spin_polarisation_of_current_percent": -22}, "ground_state": {"method": "r²SCAN", "program": "dft", "energy_above_hull_meV_per_atom": 55, "magnetic_order": "ferrimagnetic", "kind_of_order_is_decided_in_this_method": false}, "notes_on_the_results": {"notes": ["The plasma frequency is 4.46 eV along a, 1.75 along b and 1.52 along c, with a root mean square of 2.90.", "The resistivity times λ is 9.48 × 10⁻¹⁶ Ω m² along a, 45.3 along b and 58.4 along c, with a harmonic mean of 20.7.", "The mean plasma frequency is 1.81 eV for the majority spin and 2.26 eV for the minority spin, which add in squares. In these sums the two spins have 0.21 and 0.21 states per eV and atom, with root-mean-square velocities of 2.92 and 3.69 × 10⁵ m/s. With one relaxation time, the current's spin polarisation is 22%, in favour of the minority spin.", "The remaining notes are on the crystal's structure and ground state.", "The magnetic order is undecided, since the lowest states are too close to rank with confidence."]}, "run_times": {"this_property": ["r²SCAN single point with band energies, 5 runs (12 atoms, 520 k-points, spin-polarised): from 36 s (bands at 90 k-points) to 70 s (bands at 320 k-points) on 16 vCPUs (AMD EPYC), summing to 4.8 min.", "BoltzTraP2, band interpolation and Boltzmann transport, 3 runs (12 atoms): from 5 s (19 bands, 90 irreducible k-points) to 7 s (19 bands, 520 irreducible k-points) on 4 vCPUs (AMD EPYC), summing to 17 s.", "Together these used 78 vCPU-minutes."]}}